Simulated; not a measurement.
{"formula": "CeB6", "space_group": "Pm-3m", "property": "the elastic constants, and the bulk, shear and Young's moduli", "method": {"name": "small strains, starting from the crystal as relaxed in revPBE+D3", "program": "our DFT code", "run_in": "revPBE+D3", "as_run": ["Our DFT code strained the relaxed crystal, in revPBE+D3."], "in_general": "The cell is strained slightly along each independent direction, its atoms are relaxed, and the elastic constants are read from the stresses, in the ground state's own method and magnetic order. The moduli are Hill's means for a dense polycrystal at 0 K. They say how a perfect crystal gives at first, and nothing of when it yields or breaks. Our DFT code, VASP or ABINIT gives the forces and stresses, and our own scripts fit the constants to them. Outside our DFT code they also relax the atoms, and they correct VASP's stress for its cutoff."}, "notes": ["Our DFT code strained the relaxed crystal, in revPBE+D3."], "caution": "Some of these results are doubtful; see the notes after them.", "values": {"bulk_modulus_in_GPa": 175, "shear_modulus_in_GPa": 124, "Young's_modulus_in_GPa": 301}, "structure": {"cell": {"a": 4.076}, "sites": [["Ce", "1a", 0, 0, 0], ["B", "6f", 0.198, 0.5, 0.5]], "relaxed_in": "revPBE+D3", "starting_structure": "a measured one from the Crystallography Open Database"}, "notes_on_the_results": {"notes": ["Elastic constants in GPa (atoms relaxed under strains of about 2%, averaged over magnetic domains): C₁₁ = 505, C₁₂ = 10.4, C₄₄ = 75.4.", "A polycrystal, by Hill's mean: bulk modulus 175 GPa, shear modulus 124 GPa, Young's modulus 301 GPa, Poisson's ratio 0.21. The crystal is so anisotropic that the mean is only a rough guide, since Reuss's and Voigt's bounds put the shear modulus between 104 and 144 GPa."]}, "run_times": {"this_calculation": ["Our DFT code, revPBE+D3 relaxation in a fixed cell for the elastic constants, 5 runs (14 atoms, 2,601 k-points, spin-polarised): from 42 s (3 steps) to 2.1 min (5 steps) on 16 vCPUs, summing to 8.0 min."]}}